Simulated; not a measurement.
{"formula": "Na2PoCl6", "space_group": "Pnnm", "property": "electric field gradients and quadrupole couplings", "method": {"name": "r²SCAN+rVV10", "program": "dft", "known_error": "In our tests on 74 crystals, 83 quadrupole couplings of various elements lay typically 10% from the measured ones, and within 25% four times in five, though small ones can be far off."}, "notes": ["The gradients are for atoms at rest. Vzz is the tensor's principal value of largest size. A coupling is the size of eQVzz/h, for the isotope's tabulated quadrupole moment Q (Stone, IAEA, INDC(NDS)-0833, 2021). A site's number counts its element's sites in the structure's order.", "Spin–orbit coupling is left out, which can move the gradients at and beside Po. In our tests it moved some heavy elements' by next to nothing, and Bi's in Bi₂Se₃ by over half.", "We haven't compared a gradient at Po with measurement, so the known error doesn't cover it.", "The remaining notes are on the crystal's structure and ground state.", "Nearly all the compounds of Po from which the hull is built are copies of like elements' compounds, so a missing competing phase is likelier than usual.", "Without spin–orbit coupling, the gap in r²SCAN+rVV10 of a compound of Pb, Bi or Po can be far wider than the real one, as it is in PbTe and Bi₂Te₃.", "With spin–orbit coupling a gap in r²SCAN+rVV10 is usually too narrow, so it needn't be nearer the real one than the gap without."], "structure": {"cell": {"a": 6.134, "b": 6.929, "c": 11.575}, "sites": [["Na", "4e", 0, 0, 0.1755], ["Po", "2c", 0, 0.5, 0], ["Cl", "4g", 0.2393, 0.1878, 0], ["Cl", "8h", 0.2391, 0.666, 0.1586]], "relaxed_in": "r²SCAN+rVV10", "starting_structure": "a guess, made by putting other elements into another crystal's structure, with its cell estimated from like compounds, by learned potentials and a fit to DFT's volumes"}, "values": {"sites": {"Na": {"Vzz_1e21_V_per_m2": -0.2, "asymmetry": 0.38, "isotope": "23Na", "quadrupole_coupling_size_MHz": 0.505, "highest_NQR_line_MHz": 0.259}, "Po": {"Vzz_1e21_V_per_m2": -5.08, "asymmetry": 0.38}, "Cl1": {"Vzz_1e21_V_per_m2": 14.6, "asymmetry": 0.05, "Vzz_axis": "towards a neighbouring Po", "isotope": "35Cl", "quadrupole_coupling_size_MHz": 28.8, "highest_NQR_line_MHz": 14.4}, "Cl2": {"Vzz_1e21_V_per_m2": 14.9, "asymmetry": 0.27, "Vzz_axis": "towards a neighbouring Po", "isotope": "35Cl", "quadrupole_coupling_size_MHz": 29.5, "highest_NQR_line_MHz": 14.9}}}, "ground_state": {"method": "r²SCAN+rVV10", "program": "dft", "energy_above_hull_meV_per_atom": 0, "magnetic_order": "none"}, "notes_on_the_results": {"notes": ["By Löwdin's projections, Cl1's p orbital along the axis of Vzz holds 1.65 electrons, and the two across it 1.93 each on average; Cl2's p orbital along the axis of Vzz holds 1.66 electrons, and the two across it 1.94 each on average. These counts move charge from anions to cations, so they compare only between sites with like neighbours, and to about 0.03 electron. In our tests such counts followed large changes of a gradient, but not always those of about 10%."]}, "run_times": {"this_property": ["r²SCAN+rVV10 single point with electric field gradients (18 atoms, 72 k-points): 13 s on 16 vCPUs (Intel Xeon).", "r²SCAN+rVV10 single point (18 atoms, 72 k-points): 15 s on 16 vCPUs (Intel Xeon).", "Together these used 7.5 vCPU-minutes."]}}